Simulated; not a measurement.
{"formula": "CsNp(AsO4)2", "space_group": "P-3", "property": "magnetic ground state among collinear orders", "method": {"name": "r²SCAN+U (U = 1 eV on Np)", "program": "dft", "known_error": "Our tests don't give its error for the magnetic order of a compound of Np or Pu, and it can choose the wrong order, or give one to a crystal that really has none."}, "notes": ["The moments are spins alone, and a site's is that within a sphere whose radius is about 0.4 of its atom's shortest bond.", "A label such as O2 counts that element's sites, in the structure's order.", "The values with spin–orbit coupling rest on a further run, with no atom moved and the spins started along c. All the others leave it out. A small change in an actinide's spin doesn't show that the coupling matters little.", "The moments on neptunium are the spins alone, without the orbital moment, which opposes the spin and is usually as large or larger. The real moments on neptunium, and their order, may be quite different, or they may vanish.", "With spin–orbit coupling a gap in r²SCAN+U is usually too narrow, so it needn't be nearer the real one than the gap without."], "caution": "Some of these results are doubtful; see the notes after them.", "values": {"magnetic_order": "ferromagnetic", "kind_of_order_is_decided_in_this_method": false, "net_moment_μB_per_formula_unit": 2.0, "magnetisation_T": 0.1, "site_moments_μB": {"Np": 1.86, "O2": -0.03}, "with_spin_orbit": {"sizes_of_spin_moments_μB": {"Np": 1.74}, "net_spin_moment_μB_per_formula_unit": 1.9}, "without_it_on_the_same_k_points": {"sizes_of_spin_moments_μB": {"Np": 1.86}, "net_spin_moment_μB_per_formula_unit": 2.0}, "list_of_orders": [{"order": "parallel spins", "energy_meV_per_magnetic_atom": 0}, {"order": "spins opposed in none of the Np–Np pairs at 5.28 Å and all at 9.43 Å", "energy_meV_per_magnetic_atom": 0.0}, {"order": "spins opposed in 2/3 of the Np–Np pairs at 5.28 Å and none at 9.43 Å", "energy_meV_per_magnetic_atom": 1.5}, {"order": "spins opposed in 2/3 of the Np–Np pairs at 5.28 Å and half at 9.43 Å", "energy_meV_per_magnetic_atom": 1.5}]}, "structure": {"cell": {"a": 5.284, "c": 9.428}, "sites": [["Cs", "1a", 0, 0, 0], ["Np", "1b", 0, 0, 0.5], ["As", "2d", "1/3", "2/3", 0.292], ["O", "2d", "1/3", "2/3", 0.1191], ["O", "6g", 0.0595, 0.3495, 0.364]], "relaxed_in": "r²SCAN+U (U = 1 eV on Np)", "starting_structure": "a calculated one from the Alexandria database"}, "ground_state": {"method": "r²SCAN+U", "program": "dft", "energy_above_hull_meV_per_atom": 6}, "notes_on_the_results": {"notes": ["By their coarse meshes of k-points, the list's energies can be several meV off.", "The magnetic order is undecided, since the lowest states are too close to rank with confidence. One of them has opposed spins and no net moment, and the values are for another.", "This is the lowest state found from six collinear starts. The list's distances and energies, per Np, are from rougher runs with fewer k-points, on the structure relaxed from parallel spins. With the full k-points, and relaxed only where that promised a gain, the best other state lies within 0.1 meV per Np of it. In the rougher runs, an opposed order at +1.5 meV per Np has a gap in r²SCAN+U that is 0.09 eV wider than parallel spins'. The list leaves out further states, from +1.5 up.", "The electrons with a U may settle in several states, and this is the lowest that a search found in this cell."]}}